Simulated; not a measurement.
{"formula": "Na3PdSc3O8", "space_group": "R-3m", "property": "relaxed structure and formation energy", "method": {"name": "r²SCAN", "program": "dft", "known_error": "On oxides and halides in our tests, it missed measured formation enthalpies by 0.07 eV per atom and volumes by 1% on average. Its competing phases and elements may have used any of our builds. Put on one zero, their energies agreed within 0.13 meV per atom in nine of ten, but about one magnetic run in fifty ended in another state."}, "notes": ["A learned potential took the relaxation's first steps, and DFT finished it. No distortion of lower symmetry was looked for, except any that an order of spins or orbitals brings, so the crystal may be unstable against one.", "The hull is built from a list of measured and predicted phases of these elements, in the same method. Most of those were relaxed by a learned potential and then loosely by DFT, which in a few left the potential's cell as it was.", "In our tests the cohesive energies of 22 transition metals missed by 0.4 eV per atom on average, and a compound carries its elements' errors in proportion.", "A label such as O1 counts that element's sites, in the structure's order.", "The formation energy is relative to bcc Na, fcc Pd (ferromagnetic in r²SCAN, unlike the real metal; the moments lower that metal by about 10 meV per Pd atom), hcp Sc (ferromagnetic in r²SCAN, unlike the real metal; the moments lower that metal by about 40 meV per Sc atom) and O₂ molecules.", "Our list of phases has no other structure of this formula, so none was compared.", "In our tests on compounds of Rh, Ir, Pd, Pt or Au with oxygen or a halogen, the gap in r²SCAN was typically 30 to 50% narrower than HSE06's, which may itself be too wide."], "structure": {"cell": {"a": 6.241, "c": 16.267}, "sites": [["Na", "9d", 0.5, 0, 0.5], ["Pd", "3a", 0, 0, 0], ["Sc", "9e", 0.5, 0, 0], ["O", "6c", 0, 0, 0.2666], ["O", "18h", 0.1602, 0.8398, 0.0663]], "relaxed_in": "r²SCAN", "before_relaxation": {"source": "a calculated one from the Alexandria database", "space_group": "R-3m", "cell": {"a": 6.302, "c": 16.541}, "sites": [["Na", "9d", 0.5, 0, 0.5], ["Pd", "3a", 0, 0, 0], ["Sc", "9e", 0.5, 0, 0], ["O", "6c", 0, 0, 0.2671], ["O", "18h", 0.1613, 0.8387, 0.0662]]}}, "values": {"formation_energy_eV_per_atom": -2.608, "energy_above_hull_meV_per_atom": 9, "cohesive_energy_eV_per_atom": 5.42, "band_gap_eV": 2.01, "gap_is_direct": true, "least_direct_gap_eV": 2.01, "density_g_per_cm3": 3.98, "volume_Å3_per_atom": 12.19, "magnetic_order": "none", "dimensions_of_bonding": 3, "is_polar": false, "nearest_neighbours_Å": {"Pd–O": 2.04, "Sc–O": 2.1, "Na–O": 2.41}, "neighbours": {"Na": "6 O (4 at 2.41 and 2 at 2.43 Å) [NaO₆ octahedron, angles 77 to 103°]", "Pd": "6 O at 2.04 Å [PdO₆ octahedron, angles 85 to 95°]", "Sc": "6 O (2 at 2.10 and 4 at 2.13 Å) [ScO₆ octahedron, angles 81 to 99°]", "O1": "3 Sc at 2.10 Å and 3 Na at 2.43 Å", "O2": "1 Pd at 2.04 Å, 2 Sc at 2.13 Å and 2 Na at 2.41 Å"}, "shortest_distances_of_other_pairs_Å": {"Na–Na": 3.12, "Pd–Sc": 3.12, "Sc–Sc": 3.12, "Na–Pd": 3.26, "Na–Sc": 3.26}, "lowest_mixture_of_other_formulas": [{"formula": "Na2PdO3", "space_group": "Fddd", "share_of_atoms": 0.4, "formation_energy_eV_per_atom": -1.252, "structure_is_by_analogy": true}, {"formula": "Sc2O3", "space_group": "Ia-3", "share_of_atoms": 0.333, "formation_energy_eV_per_atom": -3.857, "structure_is_from": "the Materials Project"}, {"formula": "NaScO2", "space_group": "R-3m", "share_of_atoms": 0.267, "formation_energy_eV_per_atom": -3.114, "structure_is_from": "the Materials Project"}], "energy_above_that_mixture_meV_per_atom": 9}, "notes_on_the_results": {"notes": ["Through its 6 O, Na shares edges with 4 Na, 2 Pd and 4 Sc, and corners with 6 Sc. Through its 6 O, Pd shares edges with 6 Na and 6 Sc. Through its 6 O, Sc shares edges with 4 Na, 2 Pd and 4 Sc, and corners with 6 Na.", "No moments survive from a start with parallel spins.", "The band gap is direct, at the zone-boundary point k = (0, 0.5, 1). Here k is in the reciprocal axes of the conventional cell."]}, "run_times": {"relaxation_and_ground_state": ["The learned potential PET-MAD, first guess at the structure, which DFT may not use (15 atoms): 11 s on 4 vCPUs (Intel Xeon).", "r²SCAN single point, 2 runs (15 atoms): 11 s (4×4×4 k-mesh, spin-polarised) and 11 s (6×6×6 k-mesh) on 4 vCPUs (Intel Xeon).", "r²SCAN relaxation (15 atoms, 4×4×4 k-mesh, 6 steps): 25 s on 4 vCPUs (Intel Xeon).", "r²SCAN single point with band energies, 3 runs (15 atoms, 4×4×4 k-mesh): from 7 s (bands at 11 k-points) to 12 s (bands at 60 k-points) on 4 vCPUs, summing to 29 s.", "Together these used 5.8 vCPU-minutes."]}}